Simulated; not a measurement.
{"film": "amorphous In–Ga–Zn oxide (In:Ga:Zn = 2:1:3)", "defect": "an added O₂ molecule", "series": "O₂ molecules in amorphous In–Ga–Zn oxide (In:Ga:Zn = 2:1:3), from site to site", "method": "Plane-wave PAW DFT in our DFT code, at the one k-point (¼, ¼, ¼) and at the film's own fixed lattice. r²SCAN found the structures, with the middle of a smooth cutoff at 330 eV in the searches and then at 540 eV. HSE06, DD-PBE0 and HISS are single points at those structures, at 510 eV. DD-PBE0 has 1/ε∞ = 0.26 of exact exchange, by the film's calculated ε∞, and HISS is a double range-separated hybrid. An even number of electrons was relaxed without spin, and then tested for a lower magnetic state in r²SCAN, but not in the hybrids. \"HSE06, relaxed\" is no single point, but has each structure converged again in HSE06. At each charge DFT relaxed starting structures about the site. Where a first round of those gave a form of the wanted sort, with an even number of electrons, a learned potential proposed more. The lowest form of that sort was taken, which needn't be the lowest in the cell. Where hops were searched, it then settled, step by step, into any lower minimum that it reaches with its charge kept, either over less than 0.2 eV or, if that minimum is no hop away, by a way no higher than its lowest hop. The film wasn't annealed about it. The two added O stay bonded: as a molecule at 0, a superoxide at −1 and a peroxide at −2. Unlike other even forms, the molecule was relaxed with spin, as a triplet, and has to keep at least 1.4 of its spin of 2 on its own atoms. Two separate added O may lie lower, and so may the charge −4, as two oxide ions. The first starts lay within about 3.5 Å of the chosen O, and were followed wherever they relaxed to. No dispersion correction was added, which would lower a molecule's energy in the film. Its turning and rattling are treated as harmonic vibrations, which is crude in a wide void. A hop moves the defect by over 1.5 Å, or changes which anions are bonded to each other. It keeps its charge all the way, and in r²SCAN has a barrier back of at least 0.15 eV. Ways on which the charge leaves for a band weren't aimed at, and don't count. A hop may only cross the void that it's in, and leaving that can take several times as much, so the lowest doesn't show how mobile it is. It starts beside its cell's widest void, so the barriers to leaving that are probably higher than those between narrower places. Only the triplet's moves to other voids were aimed at, and at most sites only to those in which the molecule has at least 1.6 of its spin. That shuts out narrow voids, and any where it shares its spin with the film's O. A way counts if it keeps 1.4 at every minimum, though it may have less at a saddle. Splitting, or bonding to the film's O as a singlet, may be easier. A hop's barrier is r²SCAN's highest saddle over the start, with no zero-point energy or correction for images. Where it has several, those within 0.1 eV of that one were tested too, and some lower ones, as where its prefactor is large. Its rate adds the waiting time over any of them that lengthens the wait by a quarter or more in some method. An untested one may still be the slowest. A rate is along that one way, and counts no time in any minimum but the start. A hop's end may fall further. A single hop may be undone, so these aren't the activation energies of diffusion. Climbing-image nudged elastic bands (NEBs) ran towards the likeliest neighbouring minima. A saddle was sought at each hump, and any that converged was relaxed down both sides, until saddles, or NEBs with no hump, joined the two ends, or a few rounds had run. The lowest hops found are given, with each sort of end in turn. Rates are from harmonic transition-state theory with quantum modes and no thermal expansion, times Skodje and Truhlar's tunnelling factor for a parabolic barrier. A prefactor is one saddle's rate divided by exp(−barrier/kT), so it includes the zero-point energy, which the barrier leaves out. Every method's rate has r²SCAN's prefactor, in which any other mode within 15 cm⁻¹ of zero counts as 15. The modes are the whole cell's, at the lower cutoff. Structures and charges are r²SCAN's. A way that was still unjoined after a few rounds of NEBs was dropped, unless those put it under every joined hop, in which case more were run. In, Ga and Zn count as bonded to O, F or N within 2.65, 2.35 and 2.5 Å, and to Cl within 0.35 more. Two anions are bonded within 2.1 Å, or 2.3 with Cl. A metal's count of O leaves out an added O₂. Its bond to O is broken or made if it passes that length by 0.15 Å on both sides.", "film's_making": "The film is modelled by 7 cubic, periodic and stoichiometric cells of 162 atoms, with no surface and no hydrogen of their own. A learned potential cooled each from a melt, at 10 K/ps from 1,900 to 700 K, at no pressure. 3 more of this film's cells were dropped for beginning to crystallise. r²SCAN relaxed the cells to zero pressure, though a cube keeps a shear stress of about 1 GPa, and aged them: it put a vacancy (neutral, and +2) or a proton at each O, or a hydride beside each metal atom, relaxed, undid that and relaxed again, and kept any form that was over 0.04 eV lower with no O–O or metal–metal bond. A wider search can still find lower ones. A sputtered or ALD film isn't made so, and its structure may differ.", "known_errors": "At 14 sites of seven such defects in two compositions, r²SCAN's search was repeated with about twice the starts and paths. Two, of F and Cl in an O's place, found lower starts and hadn't ended. Of the others' 14 lowest barriers, eight stayed within 0.05 eV, and six fell, by 3 to 23%, so a lower hop is often missed. Converged again in cells four times as large, in r²SCAN at the lower cutoff, 13 barriers moved by 0.06 eV (root mean square; 4% of their mean), and one of them by about 20%. Another, which moves 26 atoms, didn't converge there. At the same structures, 94 r²SCAN barriers, none of them O₂'s, differed in VASP by 0.05 eV (root mean square; 4% of their mean), and the oxide ion's by 9%. Against the RPA at the same structures, 131 barriers of F, Cl, N₂ and the oxide ion differed by 8% in r²SCAN, 4% in HSE06, 5% in DD-PBE0 and 14% in HISS (root mean squares, over their mean of 1.3 eV). These defects' prefactors weren't tested, and nor was the harmonic approximation.", "lab_check": "We know of no measured barrier or rate that is surely this defect's, so these values are unchecked.", "cell": {"atoms": "In24 Ga12 Zn36 O90", "side_Å": 12.63, "film's_density_g/cm³": 6.06}, "site": "cell 2, site 135, an O that was chosen beside its cell's widest void", "charges": [{"charge": "0", "start": {"it_is": "a triplet O₂ molecule", "bonds": ["O–O at 1.241 Å"], "its_anions": [{"atom": "O", "its_metals_(and_how_many_O_each_has)": "Zn at 2.28 Å (4 O)", "Bader_charge_e": -0.18, "spin": 0.78}, {"atom": "O", "its_metals_(and_how_many_O_each_has)": "Zn at 2.19 Å (4 O)", "Bader_charge_e": -0.12, "spin": 0.81}]}, "other_charges'_lowest_forms,_with_electrons_at_the_conduction_edge": {"−1": {"away_Å": 0.2, "over_this_start,_with_that_move_but_no_barrier_eV": {"r²SCAN": -0.54, "HSE06": -0.9, "DD-PBE0": -1.26, "HISS": -1.45, "HSE06, relaxed": -0.83}}, "−2": {"away_Å": 0.6, "over_this_start,_with_that_move_but_no_barrier_eV": {"r²SCAN": -0.88, "HSE06": -1.39, "DD-PBE0": -2.1, "HISS": -2.39, "HSE06, relaxed": -1.35}}}, "search": "12 relaxations at neighbouring places, 6 NEBs and 6 saddles, some of which may be the same", "hops": "None with a converged saddle, and its charge and spin kept all the way, was found within about 3.5 eV, which doesn't show that there is none.", "notes": ["In r²SCAN, HSE06, DD-PBE0, HISS and relaxed HSE06, another charge's lowest form lies under this one, so it may sooner change its charge in a film that has free electrons. Doing so in place may take more."]}], "note_on_the_runs": "A run of rough relaxations has up to four, with the time of all and the steps of the longest.", "run_times": ["rough r²SCAN relaxations of a search, in our DFT code, 3 runs (164 atoms): 683 to 1,209 s each on 8 vCPUs (Intel Xeon).", "rough r²SCAN bands, with their saddles and descents, in our DFT code, 6 runs (164 atoms): 785 to 7,639 s each on 8 vCPUs (Intel Xeon)."]}